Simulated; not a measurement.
{"formula": "Sc3InO", "space_group": "Cmcm", "property": "plasma frequency and Fermi velocity", "method": {"name": "r²SCAN", "program": "The DFT code and BoltzTraP2 26.3.1", "known_error": "In our tests on 28 metals, its plasma frequencies missed the measured ones by 13% in the median and were mostly too high, most of all in the magnets Fe and FeSn, at 1.7 and 2.6 times the measured."}, "notes": ["BoltzTraP2 interpolated the bands from 551 irreducible k-points. The sums over the Fermi surface are at 300 K, without spin–orbit coupling. The plasma frequency is Drude's, unscreened. All electrons are taken to have one mean free path λ, which isn't calculated. Correlations that make electrons heavier are left out."], "structure": {"cell": {"a": 3.369, "b": 11.809, "c": 9.069}, "sites": [["Sc", "4c", 0, 0.0333, 0.25], ["Sc", "8f", 0, 0.3782, 0.0368], ["In", "4c", 0, 0.7474, 0.25], ["O", "4a", 0, 0, 0]], "relaxed_in": "r²SCAN", "starting_structure": "a calculated one from the Alexandria database"}, "values": {"plasma_frequency_eV": 3.22, "rms_fermi_velocity_1e5_m_per_s": 3.38, "resistivity_times_mean_free_path_1e-16_ohm_m2": 17.3, "lowest_plasma_frequency_eV": 1.5, "highest_plasma_frequency_eV": 4.79, "resistivity_times_mean_free_path_along_best_axis_1e-16_ohm_m2": 8.57, "resistivity_times_mean_free_path_along_worst_axis_1e-16_ohm_m2": 59.5}, "ground_state": {"method": "r²SCAN", "program": "dft", "energy_above_hull_meV_per_atom": 48, "magnetic_order": "none"}, "notes_on_the_results": {"notes": ["The plasma frequency is 4.79 eV along a, 2.43 along c and 1.50 along b, with a root mean square of 3.22. On their own k-mesh, these sums have 0.63 states per eV and atom at the Fermi level.", "The resistivity times λ is 8.57 × 10⁻¹⁶ Ω m² along a, 25.2 along c and 59.5 along b, with a harmonic mean of 17.3.", "The remaining notes are on the crystal's structure and ground state.", "The crystal lies 48 meV per atom above another structure of this formula, one from OQMD in space group Pm-3m."]}, "run_times": {"this_property": ["r²SCAN single point with band energies, 5 runs (10 atoms, 288 k-points): from 10 s (bands at 88 k-points) to 21 s (bands at 320 k-points) on 16 vCPUs (AMD EPYC), summing to 85 s.", "BoltzTraP2, band interpolation and Boltzmann transport, 3 runs (10 atoms, 7 bands): from 5 s (220 irreducible k-points) to 6 s (88 irreducible k-points) on 4 vCPUs (Intel Xeon), summing to 16 s.", "Together these used 24 vCPU-minutes."]}}